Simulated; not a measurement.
{"formula": "Ta4CuGe", "space_group": "P4/mcc", "property": "orbital make-up of the electronic states", "method": {"name": "r²SCAN, with Löwdin's projections of the states", "program": "our DFT code", "known_error": "In our tests on 61 crystals, our DFT code and VASP agreed within 0.05 eV on a centre and 1 point on a share nine times in ten, but another choice of orbitals often changes a share by 10 to 60% of itself, and typically moves a centre by 0.1 eV, or by 0.3 for an early metal's d and 0.7 for a metal's p."}, "notes": ["Our DFT code projects the states on free atoms' orbitals, made orthogonal by Löwdin's method, and our own script averages over energy, so counts and shares are approximate.", "A shell's centre is the mean energy of the middle 80% of its filled states, over all its element's atoms, and its marks are the means around their 10% and 90% points. Its count includes its share of the bonds, so a formally empty shell has one too.", "Energies are from the Fermi level, and states are counted down to −12 eV, or −17 for Ta 5d, Ge 4s and Ge 4p. A shell may have gaps between its marks, so its centre is a mean and needn't be a level. Weight in a distant band can pull a mark far out, and the centre too.", "Densities of states are of both spins, and are converged to about 5%, except beside narrow peaks and in dips. Those at the Fermi level are averaged over about 0.1 eV, so beside a steep edge they take in its tail.", "The rest of the states lies in shells that aren't named, such as most elements' outer s, or in no orbital, as between the atoms. Most metals' empty p shells aren't projected on, so their neighbours' counts and shares take in part of that weight.", "These states are calculated without spin–orbit coupling, which would split Ta 5d."], "values": {"filled_shells": {"Ta 5d": {"electrons_per_atom": 4.1, "centre_eV": -2.21, "lower_mark_eV": -5.1, "upper_mark_eV": -0.5}, "Cu 3d": {"electrons_per_atom": 9.5, "centre_eV": -4.01, "lower_mark_eV": -4.8, "upper_mark_eV": -2.5}, "Ge 4s": {"electrons_per_atom": 1.2, "centre_eV": -10.0, "lower_mark_eV": -12.4, "upper_mark_eV": -4.2}, "Ge 4p": {"electrons_per_atom": 3.0, "centre_eV": -4.36, "lower_mark_eV": -8.4, "upper_mark_eV": -1.8}}, "states_at_the_fermi_level_per_eV_per_atom": 0.79, "mean_states_per_eV_per_atom_in_ranges_from_the_fermi_level": {"−1.5 to 0 eV": 0.79, "−0.3 to 0 eV": 0.83, "0 to 0.3 eV": 0.63, "0 to 1.5 eV": 0.55}, "shares_at_the_fermi_level_percent": {"Ta 5d": 82, "Cu 3d": 6, "Ge 4p": 2, "the rest": 11}, "states_at_the_fermi_level_per_eV_per_atom_of_its_element": {"Ta 5d": 0.97, "Cu 3d": 0.27, "Ge 4s": 0.019, "Ge 4p": 0.075}}, "structure": {"cell": {"a": 6.226, "c": 5.055}, "sites": [["Ta", "8m", 0.1508, 0.3357, 0], ["Cu", "2a", 0, 0, 0.25], ["Ge", "2c", 0.5, 0.5, 0.25]], "relaxed_in": "r²SCAN", "starting_structure": "a calculated one from the Alexandria database"}, "ground_state": {"method": "r²SCAN", "program": "our DFT code", "energy_above_hull_meV_per_atom": 75, "magnetic_order": "none"}, "notes_on_the_results": {"notes": ["Within 1.5 eV of the Fermi level the density of states, per eV and atom and averaged over about 0.1 eV, is highest (1.23) at the lower end of that range. Within 1.5 eV of the Fermi level it is lowest (0.38) at +1.10 eV.", "The remaining notes are on the crystal's structure and ground state.", "The crystal lies 75 meV per atom above another structure of this formula, one built by analogy with a form of Zr₄CuGe, in space group I422."]}, "run_times": {"this_property": ["Our DFT code, r²SCAN single point with density of states (12 atoms, 252 k-points, 1,573-point k-mesh for the density of states): 32 s on 16 vCPUs (Intel Xeon)."]}}